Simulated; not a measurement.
{"formula": "YSi3", "space_group": "I4/mmm", "property": "lattice thermal conductivity", "of": {"temperature_K": 300}, "method": {"name": "the phonons' Boltzmann equation with three-phonon, four-phonon and isotope scattering but none by electrons, and wave-like tunnelling between branches, on forces from r²SCAN", "program": "The DFT code, phono3py 4.13 and FourPhonon 1.3, with our own scripts for the force constants", "known_error": "In our test on six metals, against the lattice's part in published calculations that have the electrons' scattering, three came within 15% and three were about 2 to 4 times too high, and four carbides and nitrides that we checked for their high values were 4 to 9 times too high."}, "notes": ["The conductivity is a mean over directions, for the perfect lattice as it is at 0 K, whether or not that survives to this temperature.", "The force constants were fitted to the forces in 68 randomly displaced supercells, without the long-range forces of Born charges, which need a gap.", "In r²SCAN the crystal has no gap, or one of under 0.1 eV. Heat that electrons carry, which is most of a good metal's, is left out, and so is their scattering of phonons. In our test, InAs, InSb and black phosphorus, whose calculated gaps are under 0.1 eV, came within 13% of their measured conductivities. Cu, TiC and θ-TaN came within 15% of the lattice's part in published calculations that have that scattering, but W was 4 times as high. Al was about 2 to 3.5 times as high as published even without it. TiN, HfN, TaC and NbC, which were checked for their high values, were 4 to 9 times as high as published lattice parts.", "The strongest bonds set the cubic forces' share, which says little of a loosely held atom.", "The carriers' medians are weighted by the heat that each mode carries, and that of the free path needn't be the product of the other two. These medians follow whichever modes still carry the heat, so more scattering can raise them.", "Branches are counted from the lowest at each wavevector.", "The phonons' mesh has 490 wavevectors, and a listed mode's share of the heat is that of all its equivalent wavevectors together. The modes nearest Γ also stand for the longer waves that the mesh misses, so their shares, and those of the lowest frequencies, depend on the mesh.", "Tunnelling between branches is in the conductivity, and is left out of the shares of the heat and of the medians. Tunnelling isn't calculated again for any figure in grains, with one isotope or without four-phonon scattering.", "The grains' walls are taken to scatter every phonon.", "The heat capacity and the diffusivity too are the vibrations' alone.", "The supercells' electrons are smeared by 0.2 eV, which weakens any anomaly that comes from the Fermi surface.", "Wavevectors q are in the reciprocal axes of the conventional cell.", "The remaining notes are on the crystal's structure and ground state.", "A real form can lie above another if it is made at high pressure or temperature. DFT can also misrank two forms, as r²SCAN puts rutile above anatase, and hcp Co above bcc."], "caution": "The crystal's structure or ground state is in some doubt; see the notes after the results.", "structure": {"cell": {"a": 7.213, "c": 10.865}, "sites": [["Y", "4d", 0, 0.5, 0.25], ["Y", "4e", 0, 0, 0.1707], ["Si", "8i", 0.3287, 0, 0], ["Si", "16m", 0.187, 0.187, 0.3896]], "relaxed_in": "r²SCAN", "starting_structure": "a calculated one from the Materials Project"}, "values": {"conductivity_W_per_m_K": 3.3, "conductivity_by_axis_W_per_m_K": {"a": 3.2, "b": 3.2, "c": 3.6}, "isotopically_pure_conductivity_W_per_m_K": 3.4, "conductivity_in_100_nm_grains_W_per_m_K": 2.5, "lattice_thermal_diffusivity_mm2_per_s": 1.6, "isochoric_heat_capacity_MJ_per_m3_K": 2.12, "heat_carriers": {"median_free_path_nm": 20, "median_speed_km_per_s": 3.2, "median_lifetime_ps": 5.0, "percent_of_heat_capacity_that_carries_half_the_heat": 0.94}, "frequency_below_which_heat_is_carried_cm-1": {"50%": 68, "90%": 173}, "percent_of_heat_by_frequency_cm-1": {"0 to 25": 8, "25 to 50": 23, "50 to 75": 24, "75 to 100": 16, "100 to 125": 10, "125 to 150": 5, "150 to 175": 4, "175 to 200": 2, "200 to 225": 2, "225 to 250": 2, "over 250": 4}, "percent_of_heat_by_branch": {"1": 20, "2": 22, "3": 28, "4": 2, "5": 1, "6": 3, "7 to 48": 24}, "modes_that_carry_the_most_heat": [{"branch": 3, "at": "q = (0, 0, 1/5)", "equivalent_wavevectors": 2, "frequency_cm-1": 41, "speed_km_per_s": 6.5, "lifetime_ps": 46, "percent_of_heat": 6.5}, {"branch": 3, "at": "q = (1/7, 0, 1/5)", "equivalent_wavevectors": 8, "frequency_cm-1": 56, "speed_km_per_s": 6.0, "lifetime_ps": 10, "percent_of_heat": 4.4}, {"branch": 3, "at": "q = (1/7, 0, 0)", "equivalent_wavevectors": 4, "frequency_cm-1": 39, "speed_km_per_s": 5.6, "lifetime_ps": 17, "percent_of_heat": 4.0}, {"branch": 1, "at": "q = (1/7, 0, 0)", "equivalent_wavevectors": 4, "frequency_cm-1": 23, "speed_km_per_s": 3.4, "lifetime_ps": 43, "percent_of_heat": 3.6}, {"branch": 2, "at": "q = (1/7, 0, 1/5)", "equivalent_wavevectors": 8, "frequency_cm-1": 33, "speed_km_per_s": 3.5, "lifetime_ps": 23, "percent_of_heat": 3.4}, {"branch": 1, "at": "q = (1/7, 0, 1/5)", "equivalent_wavevectors": 8, "frequency_cm-1": 32, "speed_km_per_s": 3.5, "lifetime_ps": 16, "percent_of_heat": 2.4}, {"branch": 3, "at": "q = (1/7, 1/7, 1/5)", "equivalent_wavevectors": 8, "frequency_cm-1": 67, "speed_km_per_s": 5.6, "lifetime_ps": 6.9, "percent_of_heat": 2.4}, {"branch": 2, "at": "q = (1/7, 0, 0)", "equivalent_wavevectors": 4, "frequency_cm-1": 25, "speed_km_per_s": 3.7, "lifetime_ps": 21, "percent_of_heat": 2.1}], "heat_capacity_weighted_anharmonic_linewidth_percent_of_frequency": 2.2, "cubic_forces_at_classical_thermal_displacements_percent_of_harmonic": 21, "four_phonon_percent_of_heat_carrying_phonons_scattering": 7, "tunnelling_percent_of_conductivity": 8}, "ground_state": {"method": "r²SCAN", "program": "dft", "energy_above_hull_meV_per_atom": 161, "magnetic_order": "none"}, "notes_on_the_results": {"notes": ["The conductivity would be 7% higher without four-phonon scattering, and unchanged in the relaxation-time approximation.", "Our own correction for the longest sound waves, which phono3py's mesh samples poorly, gives 13% of the conductivity.", "A separate calculation of its harmonic spectrum, by frozen waves, found no imaginary mode at its own wavevectors.", "The remaining notes are on the crystal's structure and ground state.", "Another structure of this formula, one built by analogy with a form of YGe₃, in space group Cmcm, lies 19 meV per atom below the crystal."]}, "run_times": {"this_property": ["Drawing of randomly displaced supercells: 1 s on 4 vCPUs (AMD EPYC).", "r²SCAN single point, 72 runs: from 13 s (64 atoms, 16 k-points) to 73 s (80 atoms, 50 k-points) on 16 vCPUs, summing to 32 min.", "phono3py and FourPhonon, phonon Boltzmann transport with three-phonon scattering and randomly sampled four-phonon processes, after a fit of force constants to given forces (16 atoms, 490 three-phonon q-points): 2.9 min on 16 vCPUs (Intel Xeon).", "Together these used 9.4 vCPU-hours."]}}